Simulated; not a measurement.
{"formula": "Ba2MnRhO6", "space_group": "Fm-3m", "property": "band gap", "method": {"name": "HSE06, without phonons or spin–orbit coupling", "program": "dft", "known_error": "In our tests HSE06 left no gap in two magnets that are measured to have one of about 1 eV or more."}, "notes": ["The calculation keeps the crystal's symmetry, so it could miss a gap that needs orbitals or charges to order, or atoms to pair.", "Spin–orbit coupling, which is left out, can open a gap in a partly filled 4d or 5d shell.", "An atomic sphere holds only a third to three quarters of a 4d or 5d ion's spin.", "The remaining notes are on the crystal's structure and ground state.", "r²SCAN+U can choose the wrong magnetic order, or give one to a crystal that really has none."], "caution": "Some of these results are doubtful; see the notes after them.", "structure": {"cell": {"a": 7.988}, "sites": [["Ba", "8c", 0.25, 0.25, 0.25], ["Mn", "4a", 0, 0, 0], ["Rh", "4b", 0.5, 0.5, 0.5], ["O", "24e", 0.2492, 0, 0]], "relaxed_in": "r²SCAN+U (U = 1.7 eV on Mn)", "starting_structure": "a calculated one from the Alexandria database"}, "values": {"band_gap_eV": 0.0, "sizes_of_the_largest_moments_within_atomic_spheres_μB": {"Mn": 3.23, "Rh": 1.2, "O": 0.11}}, "ground_state": {"method": "r²SCAN+U", "program": "dft", "energy_above_hull_meV_per_atom": 109, "band_gap_eV": 0.0, "magnetic_order": "ferromagnetic"}, "notes_on_the_results": {"notes": ["Those differ slightly, which adds to the error of any difference between the runs, and can by itself fail a check.", "Neither spin has a gap at the Fermi level in HSE06.", "HSE06's state is the lower of two that were found with the d or f orbitals filled differently, by 16 meV per atom.", "The remaining notes are on the crystal's structure and ground state.", "The crystal comes out as a metal with its U, which suits insulators: a U favours moments, and an order of charges or orbitals that would open a gap can be missed.", "The ground state leaves out spin–orbit coupling, which is strong on Rh, and can change or remove the moments, and with them the order and any gap."]}, "run_times": {"this_property": ["HSE06 single point with band energies, with its SCF unconverged (10 atoms, 5×5×5 k-mesh, bands at 8 k-points, spin-polarised): 25 s on 16 vCPUs (AMD EPYC).", "HSE06 single point with band energies (10 atoms, 5×5×5 k-mesh, bands at 8 k-points, spin-polarised): 3.6 min on 16 vCPUs (AMD EPYC).", "PBEsol+U single point, 6 runs (10 atoms, 3×3×3 k-mesh, spin-polarised): 6 to 22 s each on 4 vCPUs, summing to 58 s.", "PBEsol+U search for the lowest filling of the orbitals (10 atoms, 3×3×3 k-mesh, spin-polarised, light settings): 84 s on 4 vCPUs (AMD EPYC).", "PBEsol+U single point (10 atoms, 3×3×3 k-mesh, spin-polarised): 6 s on 4 vCPUs (Intel Xeon).", "HSE06 single point with band energies (10 atoms, 5×5×5 k-mesh, bands at 8 k-points, spin-polarised): 57 s on 16 vCPUs (AMD EPYC).", "Together these used 89 vCPU-minutes."]}}